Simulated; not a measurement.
{"material": "amorphous SiO₂/largely crystalline HfO₂ with an oxide layer of 75% Ce and 25% Ta", "family": "dipole layers between amorphous silica and largely crystalline hafnia", "design": {"dopant": "Ce", "codopant": "Ta", "share": 25}, "added_cations_1e14_per_cm2": {"Ce": 5.44, "Ta": 1.81}, "method": "Learned potentials made this structure. NEP89 quenched the two films, and PET-MAD relaxed them, and then, with every mass set to 25 u, melted the middle of the stack at 5000 K, held it at 3200 K for 4.5 ps, cooled it to 1400 K in 9 ps and then to 100 K, and relaxed it. r²SCAN at 500 eV (PAW, Γ point, dipole correction) then relaxed it for up to 12 steps, towards 0.12 eV/Å. Atoms tagged 0 stayed where the potentials put them, and those tagged 2 moved as one body. The undoped stacks' and crystalline oxides' values were calculated beforehand in the DFT code, with the same PAW files. A threshold shift is the vacuum step of a blank, which is the same stack with a layer of HfO₂, less this stack's.", "check_against_measurements": "This method missed its check: for six elements, differences between mean shifts were 0.32 V off, where 0.25 was allowed and predicting no change gives 0.44. That supports a large change's direction, and not its size. The other quantities are unchecked. No measured shift was compared for Ce.", "limits": "There is no silicon channel, gate metal or fixed charge, and the layer was put at the interface by hand. The potentials have no explicit long-range electrostatics. PET-MAD's energies favour large dipoles more than r²SCAN's do, so it probably exaggerates differences between layers. The slab's free faces can set its gap. The melt's height is fixed by an assumed volume for each oxide, which the added thickness mostly repeats.", "note": "This is one small glass. Its step scatters from glass to glass by 0.6 to 1.2 V, depending on the layer, so only the mean of many is a prediction. A state's shares are as the DFT code divides it among the atoms, and another division would give other shares.", "zero_of_the_shifts": "The blank only adds HfO₂ to HfO₂, which should shift nothing, yet its vacuum step lies 0.26 ± 0.05 V from that of the stack with no layer, for an unknown cause. So the zero of these shifts is unsure by about that much, and those from the blank were mostly more negative than the measured ones.", "threshold_shift_of_all_cells_V": {"mean": -0.373, "standard_error": 0.055, "cells": 120, "mean_from_the_stack_with_no_layer": -0.098}, "r2SCAN": {"vacuum_step_hafnia_less_silica_eV": -0.58, "slab_gap_eV": 0.394, "highest_filled_state_shares": {"O": 0.95, "Si": 0.0, "Hf": 0.05, "Ta": 0.0, "Ce": 0.0}, "lowest_empty_state_shares": {"O": 0.03, "Si": 0.0, "Hf": 0.0, "Ta": 0.0, "Ce": 0.97}, "threshold_shift_V": -0.979, "largest_force_left_eV_per_angstrom": 0.107, "dopants": {"Ce": {"effective_coordination_number": 5.12, "oxygen_bond_angstrom": 2.239, "share_of_its_oxygens_on_Si": 0.5, "share_of_its_oxygens_on_Hf": 0.47}, "Ta": {"effective_coordination_number": 5.3, "oxygen_bond_angstrom": 1.948, "share_of_its_oxygens_on_Si": 0.09, "share_of_its_oxygens_on_Hf": 0.64}}, "Si_O_Si_bridges": 37, "oxygens_on_one_Si": 22, "O_O_bonds": 0}, "structure_from_the_learned_potentials": {"cell_angstrom": [10.5, 10.5, 30.0], "elements": "O O Si O O O O Si Si O O Si O O O Si O O Si Si Si O O Si O O O Si O O Si Si O O O O O Si Si O O O Si Si O O Si O O Si O O O O O O O O O Si O Si Si O O O O Si Si O O Si O Hf O Hf O Hf Hf O O Hf Hf O O O O Hf O O O O O O O Hf O Hf O Hf O Hf O O Hf O O Hf O O O Hf O Hf O O O O O Hf O O O Hf O O O O Hf Hf O Hf Hf Hf O O O Hf O O O O O Hf O O Ta O Ce O O O O O Ce Ce Ta O O O O O O Ce O O Ce O Ce", "tags": "0111010001010011100100100000110011000100101011101110101000011010111101111122111211212222112221121111121221112222222211111211121212211212222112221111111111111111111111111", "positions_angstrom": [[2.293, 9.936, 7.407], [7.887, 0.698, 10.247], [4.722, 9.054, 11.167], [4.482, 9.119, 12.769], [10.026, 10.475, 7.613], [2.711, 5.216, 11.296], [7.614, 9.796, 6.304], [3.198, 8.731, 6.813], [0.568, 2.601, 8.88], [7.908, 5.967, 15.073], [9.346, 1.275, 5.516], [1.892, 9.467, 10.928], [1.461, 1.271, 8.888], [9.196, 4.045, 5.647], [4.47, 3.442, 10.746], [6.512, 6.67, 9.926], [8.014, 2.173, 20.046], [6.15, 9.936, 8.459], [1.002, 10.329, 8.307], [5.909, 3.934, 11.411], [3.392, 6.002, 7.689], [3.493, 7.612, 7.966], [6.973, 0.24, 13.291], [0.441, 7.893, 6.013], [5.853, 1.203, 6.498], [0.282, 7.858, 7.654], [1.754, 5.787, 7.756], [6.083, 5.442, 6.955], [8.039, 7.225, 10.116], [4.019, 1.627, 12.836], [0.398, 6.431, 8.465], [9.341, 2.633, 6.436], [6.243, 5.411, 10.872], [1.48, 2.769, 12.424], [2.081, 8.043, 5.741], [0.166, 2.857, 7.338], [4.703, 9.292, 6.331], [3.158, 4.227, 10.072], [6.062, 10.117, 6.843], [10.09, 9.16, 5.432], [2.232, 2.557, 17.4], [6.029, 2.026, 8.958], [8.326, 7.268, 19.237], [9.2, 10.286, 6.207], [0.799, 9.437, 9.702], [1.722, 3.585, 9.55], [0.762, 6.778, 15.982], [9.614, 5.577, 7.869], [9.303, 1.927, 12.27], [2.472, 1.49, 12.513], [9.71, 2.591, 9.796], [6.267, 6.156, 8.398], [6.379, 9.624, 15.51], [4.55, 5.86, 6.488], [0.719, 0.583, 16.174], [10.116, 6.56, 5.501], [7.469, 5.895, 6.182], [5.995, 3.833, 6.959], [8.076, 2.392, 7.416], [6.366, 0.558, 9.643], [5.363, 0.019, 10.774], [9.087, 5.544, 6.292], [8.549, 2.097, 10.855], [3.85, 4.76, 8.659], [8.176, 8.168, 13.531], [5.552, 4.545, 15.79], [5.598, 7.869, 10.507], [8.901, 6.849, 14.192], [6.465, 2.39, 7.441], [7.251, 3.061, 11.074], [0.362, 6.574, 10.043], [5.119, 3.71, 14.434], [7.94, 8.866, 19.308], [9.28, 0.82, 17.169], [4.67, 0.474, 22.559], [8.162, 1.735, 24.138], [1.579, 7.971, 16.669], [0.879, 5.774, 20.309], [6.806, 5.81, 16.728], [6.408, 2.886, 24.567], [4.564, 1.904, 19.371], [4.649, 0.112, 20.23], [9.908, 4.321, 23.036], [9.858, 4.422, 20.863], [4.669, 5.723, 22.554], [9.915, 0.445, 24.512], [1.159, 0.479, 22.554], [4.664, 6.983, 24.135], [3.278, 8.844, 10.445], [10.1, 0.477, 18.934], [9.918, 8.136, 24.565], [8.165, 8.451, 22.752], [4.667, 8.45, 22.746], [8.083, 7.192, 17.6], [7.272, 4.23, 17.998], [4.663, 1.735, 24.138], [4.504, 4.523, 18.697], [4.938, 5.556, 20.378], [7.326, 0.668, 17.931], [8.052, 4.128, 20.0], [6.323, 4.185, 20.967], [1.16, 1.736, 24.137], [1.279, 4.449, 18.824], [1.159, 3.203, 22.745], [1.161, 6.986, 24.132], [7.235, 6.208, 19.826], [2.356, 10.249, 18.491], [8.279, 0.235, 20.298], [6.419, 0.445, 24.51], [4.662, 3.197, 22.743], [2.912, 5.694, 24.497], [9.915, 9.573, 23.038], [8.158, 5.729, 22.555], [2.911, 4.316, 23.033], [8.159, 3.202, 22.747], [1.154, 5.726, 22.552], [0.502, 3.409, 14.886], [2.986, 4.691, 20.857], [5.723, 2.28, 14.941], [6.818, 9.04, 17.464], [10.062, 7.558, 15.146], [2.912, 8.133, 24.563], [4.65, 7.384, 19.856], [2.916, 3.298, 19.315], [8.76, 1.298, 15.117], [6.413, 5.694, 24.511], [2.026, 7.163, 19.44], [6.412, 8.135, 24.568], [10.359, 1.721, 13.903], [6.418, 9.569, 23.041], [8.17, 0.478, 22.556], [0.575, 3.719, 16.912], [1.174, 0.162, 20.317], [6.411, 4.32, 23.037], [6.42, 10.124, 20.926], [9.91, 2.887, 24.565], [2.912, 0.444, 24.505], [8.164, 6.983, 24.139], [2.911, 2.885, 24.563], [2.942, 9.736, 20.895], [9.941, 9.823, 21.027], [1.164, 8.453, 22.741], [9.909, 5.695, 24.507], [2.915, 9.569, 23.038], [5.809, 4.085, 13.02], [1.191, 8.633, 12.142], [2.515, 0.659, 16.898], [3.519, 3.986, 14.256], [4.986, 0.265, 14.206], [1.902, 1.936, 20.314], [9.802, 6.878, 19.727], [3.118, 9.828, 15.613], [0.084, 5.618, 16.802], [4.337, 1.242, 16.689], [3.469, 7.933, 18.237], [9.629, 7.748, 11.316], [8.122, 9.95, 14.486], [1.736, 6.369, 14.725], [9.72, 6.207, 12.926], [9.987, 10.07, 13.764], [1.758, 0.775, 13.818], [5.092, 9.634, 18.506], [2.167, 0.506, 11.289], [1.852, 4.791, 13.23], [5.56, 7.374, 17.055], [8.647, 9.523, 16.387], [5.866, 2.51, 17.46], [9.506, 2.806, 17.406], [1.365, 9.136, 14.464]]}, "structure_after_r2SCAN": {"cell_angstrom": [10.5, 10.5, 30.0], "elements": "O O Si O O O O Si Si O O Si O O O Si O O Si Si Si O O Si O O O Si O O Si Si O O O O O Si Si O O O Si Si O O Si O O Si O O O O O O O O O Si O Si Si O O O O Si Si O O Si O Hf O Hf O Hf Hf O O Hf Hf O O O O Hf O O O O O O O Hf O Hf O Hf O Hf O O Hf O O Hf O O O Hf O Hf O O O O O Hf O O O Hf O O O O Hf Hf O Hf Hf Hf O O O Hf O O O O O Hf O O Ta O Ce O O O O O Ce Ce Ta O O O O O O Ce O O Ce O Ce", "tags": "0111010001010011100100100000110011000100101011101110101000011010111101111122111211212222112221121111121221112222222211111211121212211212222112221111111111111111111111111", "positions_angstrom": [[2.293, 9.936, 7.407], [7.883, 0.687, 10.225], [4.739, 9.015, 11.13], [4.426, 9.046, 12.717], [10.026, 10.475, 7.613], [2.734, 5.196, 11.28], [7.614, 9.796, 6.304], [3.198, 8.731, 6.813], [0.568, 2.601, 8.88], [7.885, 5.814, 14.973], [9.346, 1.275, 5.516], [1.95, 9.378, 10.856], [1.461, 1.271, 8.888], [9.196, 4.045, 5.647], [4.471, 3.408, 10.717], [6.538, 6.634, 9.923], [8.112, 1.946, 19.903], [6.15, 9.936, 8.459], [1.002, 10.329, 8.307], [5.903, 3.899, 11.39], [3.392, 6.002, 7.689], [3.493, 7.612, 7.966], [6.996, 0.133, 13.23], [0.441, 7.893, 6.013], [5.853, 1.203, 6.498], [0.282, 7.858, 7.654], [1.754, 5.787, 7.756], [6.083, 5.442, 6.955], [8.083, 7.155, 10.088], [4.059, 1.58, 12.815], [0.398, 6.431, 8.465], [9.341, 2.633, 6.436], [6.242, 5.381, 10.865], [1.54, 2.674, 12.324], [2.081, 8.043, 5.741], [0.166, 2.857, 7.338], [4.703, 9.292, 6.331], [3.163, 4.203, 10.053], [6.062, 10.117, 6.843], [10.09, 9.16, 5.432], [2.315, 2.384, 17.262], [6.029, 2.026, 8.958], [8.406, 7.076, 19.084], [9.2, 10.286, 6.207], [0.821, 9.406, 9.674], [1.719, 3.588, 9.538], [0.757, 6.69, 15.894], [9.614, 5.577, 7.869], [9.323, 1.841, 12.238], [2.53, 1.4, 12.441], [9.708, 2.595, 9.792], [6.267, 6.156, 8.398], [6.411, 9.463, 15.417], [4.55, 5.86, 6.488], [0.733, 0.468, 16.028], [10.116, 6.56, 5.501], [7.469, 5.895, 6.182], [5.995, 3.833, 6.959], [8.076, 2.392, 7.416], [6.357, 0.554, 9.636], [5.355, -0.005, 10.764], [9.087, 5.544, 6.292], [8.553, 2.073, 10.841], [3.85, 4.76, 8.659], [8.178, 8.042, 13.433], [5.519, 4.486, 15.74], [5.683, 7.863, 10.515], [8.874, 6.716, 14.117], [6.465, 2.39, 7.441], [7.263, 3.043, 11.084], [0.371, 6.57, 10.045], [5.091, 3.64, 14.4], [8.002, 8.675, 19.183], [9.306, 0.694, 17.112], [4.741, 0.209, 22.425], [8.233, 1.471, 24.004], [1.537, 7.898, 16.586], [0.926, 5.556, 20.214], [6.842, 5.662, 16.684], [6.479, 2.622, 24.433], [4.634, 1.715, 19.21], [4.721, -0.032, 20.173], [9.979, 4.056, 22.902], [9.937, 4.184, 20.723], [4.74, 5.459, 22.42], [9.986, 0.18, 24.378], [1.23, 0.214, 22.421], [4.735, 6.718, 24.001], [3.325, 8.742, 10.36], [10.158, 0.284, 18.829], [9.989, 7.872, 24.431], [8.236, 8.187, 22.618], [4.738, 8.186, 22.613], [8.18, 7.032, 17.445], [7.302, 3.992, 17.861], [4.734, 1.471, 24.004], [4.562, 4.29, 18.562], [5.003, 5.302, 20.265], [7.322, 0.551, 17.762], [8.133, 3.893, 19.869], [6.402, 3.943, 20.82], [1.231, 1.472, 24.003], [1.346, 4.256, 18.709], [1.23, 2.938, 22.612], [1.232, 6.722, 23.998], [7.309, 5.981, 19.614], [2.363, 10.037, 18.331], [8.353, 0.007, 20.237], [6.49, 0.181, 24.376], [4.733, 2.933, 22.609], [2.983, 5.429, 24.363], [9.986, 9.308, 22.905], [8.229, 5.464, 22.421], [2.982, 4.052, 22.899], [8.231, 2.937, 22.614], [1.225, 5.462, 22.418], [0.533, 3.284, 14.782], [3.058, 4.451, 20.732], [5.729, 2.221, 14.912], [6.844, 8.889, 17.37], [10.026, 7.423, 15.069], [2.983, 7.869, 24.429], [4.723, 7.126, 19.737], [2.965, 3.09, 19.2], [8.786, 1.16, 15.036], [6.484, 5.429, 24.377], [2.072, 6.954, 19.349], [6.483, 7.871, 24.435], [10.399, 1.584, 13.849], [6.489, 9.304, 22.907], [8.241, 0.214, 22.423], [0.655, 3.564, 16.819], [1.244, -0.08, 20.195], [6.482, 4.056, 22.904], [6.486, 9.903, 20.802], [9.981, 2.623, 24.431], [2.983, 0.18, 24.372], [8.235, 6.719, 24.005], [2.982, 2.62, 24.429], [3.031, 9.494, 20.727], [10.019, 9.559, 20.889], [1.236, 8.188, 22.607], [9.98, 5.43, 24.373], [2.986, 9.304, 22.904], [5.772, 4.048, 12.996], [1.25, 8.534, 12.065], [2.528, 0.489, 16.775], [3.48, 3.871, 14.258], [5.004, 0.166, 14.156], [2.011, 1.683, 20.184], [9.868, 6.668, 19.596], [3.1, 9.658, 15.459], [0.177, 5.461, 16.677], [4.375, 0.967, 16.54], [3.525, 7.79, 18.198], [9.628, 7.706, 11.324], [8.139, 9.835, 14.427], [1.738, 6.371, 14.596], [9.713, 6.1, 12.849], [10.005, 9.918, 13.659], [1.793, 0.648, 13.711], [5.133, 9.457, 18.449], [2.272, 0.404, 11.219], [1.848, 4.687, 13.168], [5.616, 7.229, 16.985], [8.691, 9.396, 16.308], [5.873, 2.351, 17.338], [9.586, 2.672, 17.336], [1.395, 8.983, 14.346]]}, "run_times": ["melt and quench of 2 cells with the learned potential PET-MAD, 64 runs (169 atoms): 2,068 to 5,326 s each on 4 vCPUs (AMD EPYC, Intel Xeon).", "r²SCAN relaxation, 127 runs (169 atoms): 461 to 5,617 s each on 16 vCPUs (AMD EPYC, Intel Xeon).", "HSE06 single point, 4 runs (169 atoms): 771 to 1,297 s each on 16 vCPUs (AMD EPYC, Intel Xeon)."]}